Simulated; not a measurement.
{"material": "amorphous Sn₄₂Si₂₄Zr₂₀In₁₄ oxide", "family": "amorphous oxide semiconductors", "design": {"base": "Sn", "second": "Zr", "second_percent": 20, "third": "In", "third_percent": 14, "fourth": "Si", "fourth_percent": 24}, "nominal_atomic_percent": {"In": 4.78, "O": 65.87, "Si": 8.19, "Sn": 14.33, "Zr": 6.83}, "method": "One cell of this glass, which learned potentials quenched from the melt and DFT then relaxed. One cell's values scatter about the glass's. Springs kept the hot anions from pairing. So fast a quench leaves more disorder than a real glass has, and the composition may really crystallise or unmix. VASP then calculated the cells in r²SCAN+rVV10 at one k-point, without spin. A cell counts as relaxed if no force is over 0.15 eV/Å. A learned potential proposes how the ions follow a strain or a field, and directions in which it slides are pinned. That can leave one cell's modulus a fifth too high. The moduli are Voigt's averages, an upper bound. Neighbours are counted within 1.32 times the cation's usual distance to its three nearest anions, and their means are over the cations. The mean bond length averages each kind of bond's median. The formation energy is from the elements' crystals and molecules, whose runs had their own cutoff and k-meshes, with no correction. The electrons' responses are plain r²SCAN's. The spectrum is of independent electrons on a finer mesh, with the empty bands raised by HSE06's shift. Tauc's line is fitted where α is 30,000 to 200,000 per cm, and no gap is given where it ends well below the cells' lowest transitions. The index is at 633 nm, from ε∞ in a finite field, with that spectrum's dispersion.", "check_against_measurements": {"summary": "Against measurements on dense films and bulk glasses of oxides and oxynitrides, this method's mean error, and its root-mean-square error in a change, were: density 1% low and 5% (45 cases); Young's modulus 18% low and 21% (29 cases); index 1% high and 3% (34 cases); dielectric constant κ 3% low and 37% (76 cases); Tauc gap 13% low and 23% (31 cases, and 1 with no value). Over amorphous materials of all sorts, they were 1% high and 2% for 50 bond lengths, and 1% high and 13% for 53 coordination numbers. No formation energy or thermal conductivity was compared.", "properties": {"density": {"bar": "met", "least_change_taken_as_resolved": "12%"}, "Young's modulus": {"bar": "missed, with an error in a change of 21% (23% among films), against a bar of 11% and 64% for predicting no change", "least_change_taken_as_resolved": "26%"}, "refractive index": {"bar": "missed, with an error in a change of 4.1% among films, against a bar of 3.5% and 19% for predicting no change", "least_change_taken_as_resolved": "7%"}, "dielectric constant κ": {"bar": "missed, with an error in a change of 37% (45% among films), against a bar of 15% and 90% for predicting no change", "least_change_taken_as_resolved": "57%"}, "mean bond length": {"bar": "missed, with an error in a change of 2.7% among films, against a bar of 2% and 22% for predicting no change", "least_change_taken_as_resolved": "4%"}, "mean coordination number": {"bar": "missed, with an error in a change of 13% (15% among films), against a bar of 10% and 69% for predicting no change", "least_change_taken_as_resolved": "17%"}}}, "atoms_in_the_cell": {"In": 4, "O": 64, "Si": 8, "Sn": 14, "Zr": 7}, "density_g_per_cm3": 5.208, "youngs_modulus_gpa": 85.639, "mean_coordination": 5.394, "mean_bond_length_angstrom": 2.012, "formation_energy_ev_per_atom": -2.401, "static_dielectric_constant": 12.165, "refractive_index": 1.92, "tauc_gap_ev": 3.744, "bulk_modulus_gpa": 82.69, "shear_modulus_gpa": 32.259, "electronic_dielectric_constant": 3.571, "hse06_gap_between_levels_at_gamma_ev": 3.513, "failures": [], "structure_from_the_learned_potential": {"cubic_cell_side_angstrom": 10.87, "positions_angstrom": {"In": [[6.999, 2.099, 3.032], [6.851, 0.202, 6.21], [4.525, 2.556, 7.576], [7.338, 3.498, 6.104]], "O": [[5.28, 4.085, 6.212], [3.332, 1.857, 0.865], [7.467, 6.654, 2.783], [3.957, 9.601, 8.659], [4.698, 0.219, 6.29], [9.17, 1.046, 10.066], [1.21, 0.309, 10.105], [8.273, 10.12, 7.437], [8.313, 3.415, 10.71], [4.052, 4.397, 8.699], [7.05, 9.477, 2.814], [3.588, 9.194, 4.789], [0.473, 1.444, 7.849], [10.549, 0.527, 5.478], [3.045, 10.729, 2.826], [0.53, 4.687, 4.022], [0.242, 6.612, 5.816], [5.037, 7.045, 7.584], [4.427, 7.723, 2.396], [0.734, 8.972, 4.607], [10.647, 4.31, 1.098], [8.309, 6.294, 7.117], [9.94, 8.566, 9.424], [0.433, 3.9, 6.429], [2.456, 4.857, 0.277], [9.937, 5.71, 9.061], [7.209, 5.613, 9.495], [7.128, 4.075, 2.252], [0.213, 6.719, 0.548], [0.454, 1.293, 1.609], [2.621, 5.266, 5.805], [3.861, 7.31, 10.01], [2.089, 6.804, 2.544], [5.79, 6.27, 0.644], [0.525, 2.914, 10.013], [4.939, 2.101, 3.942], [8.983, 9.514, 0.808], [1.605, 8.506, 9.717], [2.503, 7.784, 7.182], [4.796, 4.067, 1.065], [9.257, 2.523, 2.637], [7.567, 0.802, 1.545], [6.53, 1.956, 7.402], [1.517, 5.817, 8.572], [3.406, 9.616, 0.416], [0.127, 9.24, 7.078], [9.078, 8.327, 5.25], [6.175, 8.987, 5.968], [7.227, 8.225, 8.635], [3.155, 2.488, 5.957], [9.424, 10.513, 3.155], [2.993, 4.359, 3.095], [6.691, 0.285, 9.466], [8.317, 3.793, 7.949], [2.835, 2.116, 8.937], [6.559, 8.679, 0.011], [1.567, 1.732, 4.171], [10.251, 7.179, 3.236], [2.053, 10.851, 6.094], [1.112, 9.468, 1.713], [5.8, 2.948, 9.914], [7.796, 4.794, 4.646], [5.306, 5.348, 3.598], [7.679, 1.684, 4.952]], "Si": [[0.962, 5.121, 5.504], [3.228, 8.833, 9.89], [6.945, 5.272, 3.398], [0.627, 10.106, 5.849], [1.26, 1.638, 9.212], [8.486, 5.357, 8.419], [10.447, 7.735, 4.712], [8.247, 10.295, 2.093]], "Sn": [[6.33, 7.95, 1.843], [0.626, 5.011, 10.22], [10.866, 8.697, 0.303], [6.629, 4.417, 0.295], [4.106, 3.934, 4.621], [9.874, 2.384, 0.651], [2.195, 0.305, 0.998], [1.145, 2.054, 6.138], [0.377, 5.734, 2.369], [3.334, 5.962, 7.678], [7.829, 8.2, 6.744], [4.219, 9.018, 6.75], [5.828, 7.215, 9.578], [3.677, 3.293, 10.481]], "Zr": [[10.488, 1.253, 3.474], [7.537, 2.037, 9.259], [2.751, 8.7, 3.022], [3.794, 5.675, 1.877], [3.507, 0.672, 4.623], [0.538, 7.666, 8.149], [8.067, 9.824, 9.662]]}}, "structure_relaxed_by_dft": {"cubic_cell_side_angstrom": 10.852, "positions_angstrom": {"In": [[6.992, 2.087, 3.02], [6.843, 0.212, 6.203], [4.526, 2.528, 7.552], [7.337, 3.504, 6.087]], "O": [[5.277, 4.083, 6.199], [3.34, 1.841, 0.835], [7.482, 6.635, 2.735], [3.96, 9.58, 8.656], [4.687, 0.25, 6.314], [9.152, 1.039, 10.063], [1.202, 0.296, 10.093], [8.268, 10.115, 7.434], [8.297, 3.414, 10.696], [4.047, 4.382, 8.676], [7.052, 9.438, 2.841], [3.598, 9.21, 4.776], [0.45, 1.434, 7.837], [10.527, 0.531, 5.474], [3.03, 10.719, 2.823], [0.517, 4.668, 4.02], [0.24, 6.607, 5.815], [5.037, 7.022, 7.576], [4.42, 7.714, 2.398], [0.737, 8.958, 4.602], [10.622, 4.302, 1.096], [8.313, 6.3, 7.11], [9.917, 8.553, 9.406], [0.429, 3.896, 6.434], [2.453, 4.85, 0.263], [9.922, 5.706, 9.06], [7.191, 5.606, 9.476], [7.115, 4.062, 2.243], [0.209, 6.708, 0.548], [0.466, 1.304, 1.615], [2.615, 5.265, 5.788], [3.85, 7.285, 9.991], [2.088, 6.788, 2.538], [5.767, 6.258, 0.639], [0.525, 2.911, 9.993], [4.934, 2.099, 3.94], [8.967, 9.473, 0.822], [1.595, 8.482, 9.701], [2.502, 7.777, 7.162], [4.787, 4.05, 1.06], [9.224, 2.511, 2.619], [7.529, 0.765, 1.541], [6.541, 1.965, 7.38], [1.517, 5.801, 8.545], [3.394, 9.587, 0.429], [0.109, 9.216, 7.066], [9.056, 8.321, 5.236], [6.156, 8.972, 5.969], [7.207, 8.227, 8.623], [3.144, 2.497, 5.949], [9.429, 10.495, 3.155], [2.99, 4.358, 3.084], [6.67, 0.291, 9.434], [8.313, 3.791, 7.938], [2.82, 2.106, 8.907], [6.535, 8.671, 0.012], [1.574, 1.723, 4.17], [10.231, 7.157, 3.23], [2.051, 10.829, 6.109], [1.1, 9.45, 1.717], [5.792, 2.943, 9.892], [7.807, 4.797, 4.634], [5.31, 5.351, 3.591], [7.684, 1.682, 4.937]], "Si": [[0.956, 5.114, 5.5], [3.216, 8.81, 9.88], [6.95, 5.268, 3.383], [0.623, 10.091, 5.845], [1.249, 1.626, 9.196], [8.473, 5.353, 8.409], [10.426, 7.726, 4.703], [8.239, 10.263, 2.106]], "Sn": [[6.316, 7.938, 1.842], [0.628, 5.007, 10.201], [10.847, 8.682, 0.301], [6.614, 4.409, 0.293], [4.103, 3.933, 4.61], [9.866, 2.385, 0.646], [2.194, 0.305, 0.999], [1.144, 2.054, 6.142], [0.381, 5.718, 2.367], [3.334, 5.951, 7.661], [7.822, 8.205, 6.739], [4.199, 9.02, 6.742], [5.815, 7.206, 9.557], [3.672, 3.284, 10.448]], "Zr": [[10.471, 1.264, 3.477], [7.529, 2.039, 9.236], [2.743, 8.693, 3.017], [3.791, 5.673, 1.86], [3.495, 0.683, 4.619], [0.515, 7.642, 8.128], [8.047, 9.815, 9.664]]}}, "run_times": ["melt and quench on the learned potential PET-MAD-S 1.6 (with VASP's single points, to correct its pressure), 6 runs (97 to 99 atoms): 2,174 to 6,059 s each on 16 vCPUs (AMD EPYC, Intel Xeon).", "r²SCAN+rVV10 relaxation in VASP, 6 runs (97 to 99 atoms): 380 to 1,095 s each on 16 vCPUs (AMD EPYC, Intel Xeon).", "r²SCAN response to a field in VASP, 4 runs (97 to 99 atoms): 1,955 to 5,400 s each on 16 vCPUs (AMD EPYC).", "r²SCAN+rVV10 force constants in VASP, 4 runs (97 to 99 atoms): 862 to 1,157 s each on 16 vCPUs (AMD EPYC, Intel Xeon).", "r²SCAN+rVV10 elastic constants in VASP, 6 runs (97 to 99 atoms): 1,174 to 1,887 s each on 16 vCPUs (AMD EPYC, Intel Xeon).", "HSE06 levels in VASP, 4 runs (97 to 99 atoms): 191 to 296 s each on 16 vCPUs (AMD EPYC).", "r²SCAN optical spectrum in VASP, 4 runs (97 to 99 atoms): 1,433 to 4,493 s each on 16 vCPUs (AMD EPYC, Intel Xeon)."]}